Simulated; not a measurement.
{"formula": "CuClF", "space_group": "Pmmn", "property": "effective masses", "method": {"name": "r²SCAN+rVV10 without spin–orbit coupling or phonons, as the bare bands' conductivity masses, averaged over each edge's carriers at 300 K", "program": "The DFT code and BoltzTraP2 26.3.1"}, "notes": ["The layers lie in the ab plane.", "A carrier's mass is the harmonic mean over directions.", "The distance to the next band is the least at one k-point, among the states within 0.1 eV of the edge.", "The masses are averaged over magnetic domains.", "The moments are held in their order, which a real crystal may have lost at 300 K. Another order, even of nearly the same energy, can halve or double a heavy mass.", "The magnetic cell is 4 times as large as the crystal's primitive cell. That folds the bands, so the next band can be the same one, brought from another wavevector.", "The remaining notes are on the crystal's structure and ground state.", "Without a U, the gap in r²SCAN+rVV10 of a compound with moments on an open d shell can be several times too narrow.", "r²SCAN+rVV10 can choose the wrong magnetic order, or give one to a crystal that really has none."], "caution": "Some of these results are doubtful; see the notes after them.", "structure": {"origin_choice": 2, "cell": {"a": 3.142, "b": 4.279, "c": 7.753}, "sites": [["Cu", "2a", 0.25, 0.25, 0.137], ["Cl", "2b", 0.25, 0.75, 0.662], ["F", "2b", 0.25, 0.75, 0.0289]], "relaxed_in": "r²SCAN+rVV10", "starting_structure": "a calculated one from the Alexandria database"}, "values": {"electron_mass_mₑ": 18, "electron_masses_by_direction_mₑ": {"along a": 11, "along c": 23, "along b": 32}, "electron_mass_within_layers_mₑ": 16, "electron_density_of_states_mass_mₑ": 11, "effective_density_of_conduction_states_at_300_K_per_cm3": 8.8e+20, "distance_to_the_next_conduction_band_of_its_spin_eV": 0.01, "hole_mass_mₑ": 14, "hole_masses_by_direction_mₑ": {"along a": 9.7, "along c": 15, "along b": 23}, "hole_mass_within_layers_mₑ": 14, "hole_density_of_states_mass_mₑ": 13, "effective_density_of_valence_states_at_300_K_per_cm3": 1.2e+21, "distance_to_the_next_valence_band_of_its_spin_eV": 0.0}, "ground_state": {"method": "r²SCAN+rVV10", "program": "dft", "energy_above_hull_meV_per_atom": 54, "magnetic_order": "antiferromagnetic"}, "notes_on_the_results": {"notes": ["The gap of these bands, 1.24 eV, is well under HSE06's, 3.26, but HSE06 can overstate the gaps of such compounds, so either may be the nearer.", "A check of the slopes at some points suggests that the interpolation makes the holes about 9% too heavy.", "The remaining notes are on the crystal's structure and ground state.", "In its magnetic order, a distortion shifts atoms by up to 0.03 Å, which is averaged out in the structure that is given."], "on_the_method": {"known_error": "We have no test on magnets or on bands as narrow as its electrons' and holes', whose masses depend strongly on the functional, and whose real carriers often hop as small polarons."}}, "run_times": {"this_property": ["r²SCAN+rVV10 single point with band energies, 8 runs (24 atoms, 120 k-points, spin-polarised): from 17 s (bands at 1 k-point) to 3.2 min (bands at 299 k-points) on 16 vCPUs, summing to 14 min.", "BoltzTraP2, band interpolation and Boltzmann transport (24 atoms, 30 bands, 377 irreducible k-points): 13 s on 4 vCPUs (Intel Xeon).", "Together these used 3.8 vCPU-hours."]}}